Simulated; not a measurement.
{"formula": "RaSrCl4", "space_group": "P4/mmm", "property": "spin–orbit splittings at the band edges", "method": {"name": "r²SCAN with spin–orbit coupling", "program": "dft", "known_error": "In our tests on 11 semiconductors with no atom heavier than tellurium, r²SCAN's split-off energies were typically 5% under the measured ones (in Carrier and Wei, arXiv:cond-mat/0403409), while its gaps are usually too narrow, and its spin splittings have had only one test against measurement (Sakano et al., arXiv:1205.3005)."}, "notes": ["The bands, and so the gap, were made self-consistent with spin–orbit coupling, with no atom moved.", "The crystal has an inversion, which with time reversal keeps every level twofold, so no band's spins are split.", "The remaining notes are on the crystal's structure and ground state.", "Nearly all the compounds of Ra from which the hull is built are copies of like elements' compounds, so a missing competing phase is likelier than usual.", "The gap of a halide in r²SCAN+rVV10 is typically 25 to 35% too narrow, by our tests."], "values": {"r²SCAN_gap_without_the_coupling_eV": 5.61, "r²SCAN_gap_with_the_coupling_eV": 5.61, "valence_top_at": "M", "conduction_bottom_at": "Γ", "valence_spin_splitting_meV": 0, "valence_spin_splitting_coefficient_α_eV_Å": 0, "conduction_spin_splitting_meV": 0, "conduction_spin_splitting_coefficient_α_eV_Å": 0}, "structure": {"cell": {"a": 5.08, "c": 7.294}, "sites": [["Ra", "1a", 0, 0, 0], ["Sr", "1d", 0.5, 0.5, 0.5], ["Cl", "4i", 0, 0.5, 0.2665]], "relaxed_in": "r²SCAN+rVV10", "starting_structure": "a guess, made by putting other elements into another crystal's structure, with its cell estimated from like compounds, by learned potentials and a fit to DFT's volumes"}, "ground_state": {"method": "r²SCAN+rVV10", "program": "dft", "energy_above_hull_meV_per_atom": 31, "magnetic_order": "none"}, "notes_on_the_results": {"notes": ["Without the coupling, neither edge is a threefold level that lies clear of the other bands, so no split-off energy is given."]}, "run_times": {"this_property": ["r²SCAN single point, 2 runs (6 atoms): 8 s (64 k-points) and 12 s (192 k-points) on 4 vCPUs (Intel Xeon).", "r²SCAN single point with band energies, 2 runs (6 atoms, 64 k-points): 7 s (bands at 6 k-points) and 13 s (bands at 39 k-points) on 4 vCPUs (Intel Xeon).", "r²SCAN+SOC single point with band energies (6 atoms, 64 k-points, with a search for the band edges over many further k-points): 67 s on 16 vCPUs (Intel Xeon).", "Together these used 21 vCPU-minutes."]}}